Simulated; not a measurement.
{"formula": "YOF", "space_group": "Pbca", "property": "Bader charges", "method": {"name": "r²SCAN, with Bader's analysis of the density", "program": "our DFT code", "known_error": "In our tests on over 100 crystals, our DFT code's and VASP's mean charges of an element differed by 0.01 e in the median, and by about 0.3 e at most, in perchlorates, where our DFT code's match a calculation with all the electrons."}, "notes": ["A Bader charge is not an oxidation state: in a salt it's usually smaller, and in an alloy it also counts how the atoms share the space.", "Our own script averages the atoms' charges, and gives any maximum of the density on a bond between two like atoms of a non-metal or metalloid to those atoms.", "The remaining notes are on the crystal's structure and ground state.", "The gap in r²SCAN is typically 20 to 30% too narrow, by our tests."], "values": {"mean_charges_e": {"Y": 2.29, "O": -1.44, "F": -0.85}, "mean_basin_volumes_Å3": {"Y": 12.1, "O": 14.6, "F": 12.6}}, "structure": {"cell": {"a": 5.427, "b": 10.813, "c": 10.738}, "sites": [["Y", "8c", 0.2115, 0.0139, 0.1257], ["Y", "8c", 0.2407, 0.2367, 0.3758], ["O", "8c", 0.0078, 0.6321, 0.5048], ["O", "8c", 0.019, 0.625, 0.2419], ["F", "8c", 0.0084, 0.6161, 0.9922], ["F", "8c", 0.0118, 0.1253, 0.742]], "relaxed_in": "r²SCAN", "starting_structure": "a calculated one from the Open Quantum Materials Database"}, "ground_state": {"method": "r²SCAN", "program": "our DFT code", "energy_above_hull_meV_per_atom": 23, "magnetic_order": "none"}, "notes_on_the_results": {"notes": ["The remaining notes are on the crystal's structure and ground state.", "The crystal lies 23 meV per atom above another structure of this formula, a measured one (COD 2106385) in space group R-3m."]}, "run_times": {"this_property": ["Our DFT code, r²SCAN single point with Bader charges (48 atoms, 72 k-points): 21 s on 16 vCPUs (AMD EPYC)."]}}